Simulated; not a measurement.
{"formula": "ZnS", "space_group": "P6_3mc", "property": "point defect", "of": {"defect": "F on S's site", "site": ["S", "2b", "1/3", "2/3", 0.2916]}, "method": {"name": "DD-RSH-CAM supercell at one k-point, with the atoms relaxed from where r²SCAN left them after a search in PBEsol, and corrected for its size, with r²SCAN's changes of energy in a larger supercell of 192 atoms", "program": "VASP 6.6.1, with our DFT code for the band gap and the permittivities, and pydefect 0.10.1 for the correction", "known_error": "Seventeen donors' levels were 0.19 eV from measured ones on average, but the six deeper than 0.1 eV were 0.4 off and the worst 1.7; those tests had no larger supercell and no relaxation in the hybrid."}, "notes": ["Only the nearest neighbours are listed, so longer bonds may be left out. An element's sites are numbered in the order in which the structure lists them.", "The remaining notes are on the crystal's structure and ground state.", "The gap in r²SCAN is typically 20 to 30% too narrow, by our tests."], "caution": "Some of these results are doubtful; see the notes after them.", "values": {"host_band_gap_eV": 4.11, "stable_charges": [1, -1], "transition_levels": [{"charges": "+1/-1", "above_valence_band_eV": 3.13, "below_conduction_band_eV": 0.98}]}, "structure": {"cell": {"a": 3.81, "c": 18.689}, "sites": [["Zn", "2a", 0, 0, 0], ["Zn", "2b", "1/3", "2/3", 0.1668], ["Zn", "2b", "1/3", "2/3", 0.8332], ["S", "2a", 0, 0, 0.1251], ["S", "2b", "1/3", "2/3", 0.2916], ["S", "2b", "1/3", "2/3", 0.9581]], "relaxed_in": "r²SCAN", "starting_structure": "a calculated one from the Materials Project"}, "ground_state": {"method": "r²SCAN", "program": "our DFT code", "energy_above_hull_meV_per_atom": 0, "magnetic_order": "none"}, "notes_on_the_results": {"notes": ["Charges from +1 to −1 were calculated, in a supercell of 84 atoms whose images lie 10.1 Å apart. There, at one mean-value k-point, away from Γ, VASP relaxed 42 defect structures with PBEsol, and then, with r²SCAN, the best at each charge that the defect held. A relaxation stops, often at its first step in the second functional, once it is predicted to gain under 4 meV more in the first or 8 meV in the second, and that gain is counted. One that runs out of steps may have up to 50 meV left. The size correction (after Kumagai and Oba) uses a static permittivity of 8.4 to 8.6 by axis. Each of three sites of S had its own search through the charges. The numbers here are for the site S2, on which the defect costs least in r²SCAN, to within 0.05 eV, at a charge of −1.", "VASP then relaxed the perfect cell and four of the defect's structures in DD-RSH-CAM, on the same lattice. The perfect cell's atoms moved by up to 0.01 Å, which gained 0.00 eV, and the defect's structures were given the same moves beforehand. The valence-band top is the perfect cell's highest level, moved by r²SCAN's step from its k-point to the true top, and the gap of 4.1 eV is DD-RSH-CAM's by our DFT code. DD-RSH-CAM's share of exact exchange falls from 100% at short range to 18% at long range, which is the inverse of the crystal's electronic permittivity, and is half way between at 0.4 Å.", "With r²SCAN, VASP also relaxed the states that are stable or nearly so in a larger supercell, of 192 atoms whose images lie 15.2 Å apart, and corrected them likewise. That changed their energies by −0.02 eV at +1, −0.01 eV at 0 and +0.01 eV at −1. DD-RSH-CAM wasn't run in that cell, and its energies at those charges are given the same changes.", "As the Fermi level rises through the gap, the defect's charge goes from +1 to −1. (+1/−1) lies 3.13 eV above the valence-band top and 0.98 eV below the conduction-band bottom. It takes more than one electron at once (negative U), and there the charge 0 lies 0.25 eV higher.", "Counting from the valence-band top, the study from r²SCAN's energies, in HSE06's gap of 3.4 eV, has (+1/−1) at 2.53 eV. That puts (+1/−1) 0.86 eV below HSE06's conduction-band bottom.", "At a charge of +1, it has 3 Zn at 2.17 Å, where S had 4 Zn at 2.33 Å (of which 1 Zn is now 3.24 Å away), and lies 0.4 Å off the site. At a charge of −1, it has 2 Zn at 1.95 Å, where S had 4 Zn at 2.33 Å (of which 2 Zn are now 2.68 to 2.89 Å away), and lies 1.2 Å off the site.", "The defect's own relaxation in DD-RSH-CAM gained 0.04 eV at +1, 0.03 eV at 0 and 0.05 eV at −1.", "The following capture's numbers are only for information, and aren't settled, since one of its two states isn't counted as stable. At a charge of −1 the defect can capture a hole from the valence-band top, which frees 2.88 eV. The atoms then move, by 5.2 amu^½ Å in mass-weighted distance, and give 0.93 eV to phonons, so the emission peaks at 1.95 eV. Of that relaxation, 0.09 eV is the correction for the cell's size, mostly for the ions' polarisation beyond it. The motion and its forces are only those within the cell. By the forces that set off that motion, the phonons' mean energy is 27 meV, and so the Huang–Rhys factor is 34. That makes the band 0.38 eV wide at half its height in the cold, and 0.54 eV at 300 K. The two states' parabolas cross 1.0 eV up, which is the classical barrier to capture without light. Any error in DD-RSH-CAM's gap passes into these energies. This capture is at the level (0/−1), 2.88 eV above the valence-band top and 1.23 eV below the conduction-band bottom. That isn't among the levels above, since the state at a charge of 0 misses being stable by 0.25 eV where it comes nearest. In that state, with one unpaired electron and 50% of the atoms' spin on two Zn, it has 3 Zn at 2.04 to 2.44 Å, where S had 4 Zn at 2.33 Å (of which 1 Zn is now 2.65 Å away), and lies 0.6 Å off the site.", "The levels on the other sites are only for information, and are from r²SCAN's energies in the first supercell, counted from HSE06's valence-band top. On S1 it costs 0.02 eV less in mid-gap, and has (+1/−1) at 2.55 eV. On S3 it costs 0.01 eV more in mid-gap, and has (+1/−1) at 2.49 eV.", "Another form of this crystal is 1 meV per atom lower, so this one may be unstable to a distortion that this supercell can't hold."]}, "run_times": {"this_property": ["Our DFT code, r²SCAN DFPT permittivity and Born charges with their ground state (12 atoms, 98 k-points, further k-points of its own for the field's response): 18 s on 16 vCPUs (AMD EPYC).", "Our DFT code, RPA@r²SCAN dielectric matrix at one q-point with its ground state (12 atoms, 4 k-points, 980 empty bands, 150 eV screening cutoff): 19 s on 16 vCPUs (AMD EPYC).", "Our DFT code, DD-RSH-CAM single point (12 atoms, 72 k-points): 59 s on 16 vCPUs (AMD EPYC).", "Our DFT code, r²SCAN single point (12 atoms, 72 k-points): 22 s on 4 vCPUs (Intel Xeon).", "Our DFT code, HSE06 single point (12 atoms, 72 k-points): 31 s on 16 vCPUs (AMD EPYC).", "Our DFT code, r²SCAN single point with band energies (12 atoms, 128 k-points, bands at 4 k-points): 31 s on 4 vCPUs (Intel Xeon).", "Our DFT code, r²SCAN DFPT Γ-point phonons, permittivity and Born charges with their ground state (12 atoms, 98 k-points, further k-points of its own for the field's response): 44 s on 16 vCPUs (AMD EPYC).", "pydefect, finite-size charge corrections, 72 runs: 2 to 6 s each on 4 vCPUs, summing to 3.4 min.", "Its runs, timed or not, include those on the perfect crystal, and the semilocal search for the defect's structures."]}}